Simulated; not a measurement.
{"defect": "interstitial H", "place": "5.1 Å into the amorphous SiO₂ from interface 2, strained Si₀.₇₅Ge₀.₂₅(110) under nitrided SiO₂", "stack": "nitrided SiO₂ on strained Si₀.₇₅Ge₀.₂₅(110)", "series": ["interstitial H beside site 174 in a stack of nitrided SiO₂ on Si(110), and in stacks of the same bonding, by the channel's share of Ge"], "model": "The clean cell has 235 atoms and is 10.9 × 11.5 Å in the plane. It repeats 19 Å of Si₀.₇₅Ge₀.₂₅ and 13 Å of amorphous SiO₂, with no vacuum. In the plane the Si₀.₇₅Ge₀.₂₅ has r²SCAN's lattice constant of Si (a = 5.444 Å). The alloy has its share of Ge in each plane, at random, but its atoms that bond to the film's anions are all Si, and so are those that bear H. Its band edges are those of a 16-atom cell, which in r²SCAN lay within 0.06 eV (about 10% of the gap) of the mean of six random 64-atom ones. The film is one small, fully bonded network of about 2.3 g/cm³, which stands in for the glass. It has five N atoms near interface 1 and three near interface 2, but its band edges and permittivity are taken as the pure oxide's. The channel's atoms with one, two and three bonds to O or N number 11, 0 and 0 at interface 1, and 10, 0 and 1 at interface 2. The cell has the bonds of a model of nitrided SiO₂ on Si(110). That is one of 48 networks that were annealed by switching bonds under a model of springs, with four H atoms on chosen sorts of site. The learned potential PET-MAD relaxed the lowest, and r²SCAN chose among eight for a low energy, a clean gap, a small field in the channel and a usual density. The cell was aged until 47 anneals and pushes with PET-MAD proposed nothing that r²SCAN put 0.01 eV lower. r²SCAN then relaxed its atoms and its period. A real interface has many local structures, and this is only one.", "method": "Plane-wave PAW DFT in our DFT code, with waves that fade out about a cutoff of 510 eV and end at 561, the one k-point (¼, ¼, ¼) and 0.01 eV of Gaussian smearing. The meta-GGA r²SCAN and the screened hybrid HSE06 each relaxed all the atoms, at a fixed lattice. The learned potential PET-MAD, which knows no charge, relaxed 74 starts near this site and proposed 26 forms. Rough neutral single points, and then the relaxed states' orbitals, suggested which charges could be stable with the Fermi level between about -1.6 and 2.5 eV on HSE06's scale below. No charge past ±4 was tried, nor past ±2 in a cell that differs from the clean one only by an O atom or an added H. r²SCAN relaxed the likeliest forms, and some that were built by rule, with the charge +1, 0 or −1. In each charge that it held, it also relaxed any new form among the lowest two that another learned potential found from those forms and 32 or more distortions. That search had two rounds, whose starts and forms are counted together, repeats included. The second had more and other distortions, and handed up to twice as many forms to r²SCAN. HSE06 relaxed the lowest of them and further starts, with the charge +1, 0 or −1. Each charge's lowest state was then solved again, in every functional, with a free spin and a search for lower electronic states. A charge counts only if it stays at the defect. Its periodic images are removed by this study's own solution of Komsa and Pasquarello's model, with a Gaussian charge and a fitted dipole between layers of calculated permittivity, lined up at the far atoms. As a check, HSE06 relaxed each state again in a cell of twice the area, without that search. A layer's band edges are calculated apart, in the same functional on a k-mesh, and lined up by the potential at its inner atoms. They are the bulk material's, and lack a thin layer's confinement, though a monolayer's are those of the lone sheet. A crystal's have r²SCAN's shift from spin–orbit coupling, which nothing else has, and a glass's lie in the tails of its bands. No energy has vibrations or temperature.", "known_errors": "Against 10 measured levels of dangling bonds at Si and SiC under SiO₂, HSE06 was 0.58 eV off on average (28% of the gap). That failed our check, as it did no better between like cases than predicting no change. On Si its +1/0 levels were on average 0.31 eV too low (28%), and its 0/−1 levels 0.13 eV too high (12%). On SiC those of a C adatom over a second-layer C, which may not be the measured centre, were 2.01 eV too high (62%). Against 46 measured levels of main-group defects in bulk crystals, placed in the middle of such stacks' channels, HSE06 gave a value for 43, and was 0.13 eV off on average (7% of the gap). That missed our marks, but beat predicting no change between like cases. Against 24 measured levels of transition metals placed likewise, HSE06 was 0.18 eV off on average (13% of the gap). That passed our check. Against 9 measured levels in insulators, which are less surely assigned, HSE06 gave a value for 7, and was 0.54 eV off on average (8% of the insulator's calculated gap), mostly too low. That missed our marks, but beat predicting no change between like cases. Against 36 measured valence offsets at insulators, HSE06 was 0.73 eV off on average (36% of their size), mostly too low. That missed our marks, but beat predicting no change between like cases. HSE06's isotropic hyperfine couplings were a median of 22% from 9 measured ones. That missed our marks, but beat predicting no change between like cases. A 4×4 k-mesh moved r²SCAN's formation energies of seven defects by up to 0.03 eV (about 1%) in a stack on Si that is 12 Å wide, and a Si vacancy's by 0.18 eV (about 5%) in one of 11 Å. The search for forms had one round unless the method says two, and it can miss a lower one, above all in a glass. After one round, a harder search put some charge over 0.1 eV lower in r²SCAN in 18 of 70 random defects, by 0.55 eV on average (19% of those formation energies) and up to 1.3. After two, a third round did so in 8 of 50 others, by 0.47 eV on average (23% of those formation energies) and up to 1.0. A state with fewer than two unpaired electrons had our DFT code's light search for lower electronic states, and its standard one lowered none of 180 such states. In 139 defects, VASP's r²SCAN levels on the same structures differed by 0.02 eV on average (0.8% of the first layer's HSE06 gap).", "notes": ["The defect may have further levels in its own layer's wider gap, since a charge whose orbital lies in the bands of Si₀.₇₅Ge₀.₂₅ can't be kept on it here.", "In charge +1 it lies 5.8 Å into the amorphous SiO₂ from interface 1, strained Si₀.₇₅Ge₀.₂₅(110) under nitrided SiO₂.", "In charge −1 it lies 3.7 Å into the amorphous SiO₂ from interface 2, strained Si₀.₇₅Ge₀.₂₅(110) under nitrided SiO₂.", "At a level outside the gap of Si₀.₇₅Ge₀.₂₅, one of the two charges would in time give its carrier to those bands. It stays at the defect here, since this thin cell's gap is wider or its own atoms hold it."], "conventions": "Edges, levels and orbitals count from each functional's own valence edge of Si₀.₇₅Ge₀.₂₅, where that layer comes nearest to the defect. A formation energy has the Fermi level there, and exchanges atoms with H₂ molecules. Atoms keep their numbers in the clean stack. The near atoms' places count from the defect's centre, with z across the layers. Each is at its periodic image nearest that, so a bond may cross the cell's edge. An IAO charge is an atom's charge in our DFT code's intrinsic atomic orbitals. A distortion includes any shift of whole layers against each other, which so small a cell can exaggerate.", "band_edges_eV": {"HSE06": {"Si₀.₇₅Ge₀.₂₅": {"valence": 0.0, "conduction": 0.9}, "amorphous SiO₂": {"valence": -3.84, "conduction": 3.63}}, "HISS": {"Si₀.₇₅Ge₀.₂₅": {"valence": 0.0, "conduction": 1.16}, "amorphous SiO₂": {"valence": -4.34, "conduction": 4.2}}, "TASK": {"Si₀.₇₅Ge₀.₂₅": {"valence": 0.0, "conduction": 0.82}, "amorphous SiO₂": {"valence": -3.62, "conduction": 4.87}}, "r²SCAN": {"Si₀.₇₅Ge₀.₂₅": {"valence": 0.0, "conduction": 0.55}, "amorphous SiO₂": {"valence": -3.24, "conduction": 3.12}}, "G₀W₀ from HSE06, in the bulk crystal, on HSE06's scale, with no like correction to the defect's levels": {"known_error": "G₀W₀'s edges aren't shown to be better than the hybrids'. It has no vertex terms or vibrations, its gap of Si is 1.41 eV, or 26% over the 1.12 measured at room temperature, and a start from r²SCAN made seven crystals' gaps 6 to 15% narrower.", "Si₀.₇₅Ge₀.₂₅": {"valence": -0.55, "conduction": 0.61}}}, "lowest held charges as the Fermi level rises through the gap of Si₀.₇₅Ge₀.₂₅": {"HSE06": ["+1", "−1"], "HISS": ["+1", "−1"], "TASK": ["+1", "−1"], "r²SCAN": ["+1", "−1"]}, "charge_transition_levels": [{"charges": "+1/0", "eV": {"HSE06": 1.47, "HISS": 1.61, "TASK": 0.92, "r²SCAN": 1.1}, "against Si₀.₇₅Ge₀.₂₅": {"over the conduction edge": ["HSE06", "HISS", "TASK", "r²SCAN"]}, "in_HSE06": {"both_charges_can_be_the_lowest": false, "mass_weighted_distortion_angstrom_root_u": 4.9, "note": "The two charges differ in their bonds, so the distortion and any relaxation energy include that rebonding, which may have a barrier.", "from the edges of Si₀.₇₅Ge₀.₂₅, eV": {"over_valence": 1.47, "under_conduction": -0.57}, "from the edges of amorphous SiO₂, eV": {"over_valence": 5.31, "under_conduction": 2.16}, "eV in a cell of twice the area": 1.44}}, {"charges": "+1/−1", "eV": {"HSE06": 0.51, "HISS": 0.72, "TASK": 0.08, "r²SCAN": 0.18}, "against Si₀.₇₅Ge₀.₂₅": {"in the gap": ["HSE06", "HISS", "TASK", "r²SCAN"]}, "in_HSE06": {"both_charges_can_be_the_lowest": true, "mass_weighted_distortion_angstrom_root_u": 8.6, "note": "The two charges differ in their bonds, so the distortion and any relaxation energy include that rebonding, which may have a barrier.", "from the edges of Si₀.₇₅Ge₀.₂₅, eV": {"over_valence": 0.51, "under_conduction": 0.38}, "from the edges of amorphous SiO₂, eV": {"over_valence": 4.35, "under_conduction": 3.12}, "eV in a cell of twice the area": 0.49}}, {"charges": "0/−1", "eV": {"HSE06": -0.44, "HISS": -0.17, "TASK": -0.76, "r²SCAN": -0.74}, "against Si₀.₇₅Ge₀.₂₅": {"under the valence edge": ["HSE06", "HISS", "TASK", "r²SCAN"]}, "in_HSE06": {"both_charges_can_be_the_lowest": false, "mass_weighted_distortion_angstrom_root_u": 6.7, "note": "The two charges differ in their bonds, so the distortion and any relaxation energy include that rebonding, which may have a barrier.", "from the edges of Si₀.₇₅Ge₀.₂₅, eV": {"over_valence": -0.44, "under_conduction": 1.34}, "from the edges of amorphous SiO₂, eV": {"over_valence": 3.4, "under_conduction": 4.08}, "eV in a cell of twice the area": -0.46}}], "U = E(q+1) + E(q−1) − 2E(q), in eV, by q": {"0": {"HSE06": -1.91, "HISS": -1.78, "TASK": -1.69, "r²SCAN": -1.84}}, "charge_states": [{"charge": "+1", "formation_energy_eV": {"HSE06": 0.83, "HISS": 0.68, "r²SCAN": 1.15}, "in_HSE06": {"net_spin_moment_mu_B": 0, "atoms": [{"atom": "H236", "bonds_angstrom": {"O209": 0.985}, "iao_charge": 0.44}], "new_bonds_angstrom": {"O209–H236": 0.99}, "largest_move_of_a_host_atom_angstrom": {"within 5 Å": 0.23, "beyond": 0.08}, "included_correction_for_periodic_images_eV": 0.12, "near_atoms_angstrom": {"H133": [0.23, 2.43, -0.46], "O217": [-1.19, -0.5, -2.59], "O214": [-1.44, -0.37, 2.63], "O175": [1.37, -2.52, 1.01], "O191": [2.81, -0.27, 1.12], "O207": [-2.99, 0.68, 0.49], "Si156": [-2.8, -0.31, 1.77], "O186": [1.53, 0.44, -3.02], "Si148": [2.84, -1.85, 0.87], "O188": [0.95, -0.25, 3.42], "Si151": [0.13, -0.18, -3.57], "O195": [-2.96, -1.78, 1.15], "Si139": [3.07, 1.27, 1.5], "O203": [3.01, 2.1, 0.13], "O184": [1.98, 1.88, 2.52], "Si132": [0.51, 3.53, -1.39], "O209": [-1.12, -3.1, -2.47], "H236": [-1.34, -3.66, -1.68]}}, "change of HSE06's formation energy in a cell of twice the area, eV": 0.03, "higher_forms_without_the_electronic_search": {"r²SCAN": [{"eV_higher": 0.11, "net_spin_moment_mu_B": 0, "new_bonds_angstrom": {"O190–H236": 1.01}}, {"eV_higher": 0.34, "net_spin_moment_mu_B": 0, "new_bonds_angstrom": {"O219–H236": 0.98}}, {"eV_higher": 0.7, "net_spin_moment_mu_B": 0, "new_bonds_angstrom": {"H133–H236": 0.77}, "broken_bonds_angstrom": {"Si132–H133": 2.03}}]}}, {"charge": "0", "formation_energy_eV": {"HSE06": 2.3, "HISS": 2.29, "r²SCAN": 2.26}, "in_HSE06": {"net_spin_moment_mu_B": 1, "atoms": [{"atom": "H236", "bonds_angstrom": {}, "iao_charge": 0.01}], "largest_move_of_a_host_atom_angstrom": {"within 5 Å": 0.02, "beyond": 0.01}, "hirshfeld_spins": {"H236": 0.84}, "hyperfine_couplings_MHz": [{"atom": "H236", "isotope": "H-1", "isotropic": 1455.8, "principal_values": [1455.0, 1455.9, 1456.5]}, {"atom": "Si132", "isotope": "Si-29", "isotropic": -16.1, "principal_values": [-18.7, -14.9, -14.8]}, {"atom": "H133", "isotope": "H-1", "isotropic": 3.4, "principal_values": [-2.4, -2.3, 14.9]}, {"atom": "O217", "isotope": "O-17", "isotropic": -6.2, "principal_values": [-8.9, -4.9, -4.9]}], "localised_orbitals": [{"eV": -3.15, "spin": "up", "filling": 1.0, "share_on_the_near_atoms": 0.35, "largest_shares": {"H236": 0.28}}], "included_correction_for_periodic_images_eV": 0.0, "near_atoms_angstrom": {"H236": [0.0, 0.0, 0.0], "H133": [0.23, 2.38, -0.51], "O217": [-1.17, -0.54, -2.65], "O175": [1.34, -2.52, 1.04], "O214": [-1.46, -0.37, 2.65], "O191": [2.81, -0.29, 1.15], "O207": [-2.99, 0.68, 0.5], "Si156": [-2.81, -0.33, 1.75], "O186": [1.52, 0.46, -3.01], "Si148": [2.82, -1.87, 0.89], "O188": [0.94, -0.26, 3.43], "Si151": [0.15, -0.22, -3.58], "Si139": [3.06, 1.26, 1.5], "O195": [-2.94, -1.8, 1.14], "O203": [3.0, 2.08, 0.12], "O184": [1.97, 1.87, 2.52], "Si132": [0.51, 3.51, -1.4]}}, "change of HSE06's formation energy in a cell of twice the area, eV": 0.0}, {"charge": "−1", "formation_energy_eV": {"HSE06": 1.86, "HISS": 2.12, "r²SCAN": 1.52}, "in_HSE06": {"net_spin_moment_mu_B": 0, "atoms": [{"atom": "H236", "bonds_angstrom": {"Si156": 1.482}, "iao_charge": -0.21}], "new_bonds_angstrom": {"Si156–H236": 1.48}, "largest_move_of_a_host_atom_angstrom": {"within 5 Å": 0.83, "beyond": 0.26}, "included_correction_for_periodic_images_eV": 0.11, "near_atoms_angstrom": {"H236": [-1.41, 0.62, 1.41], "H133": [0.17, 2.34, -0.55], "O217": [-1.2, -0.54, -2.67], "O191": [2.79, -0.29, 1.14], "O175": [1.36, -2.54, 1.06], "Si156": [-2.61, -0.19, 1.7], "O188": [0.69, -0.18, 3.32], "O186": [1.47, 0.47, -3.04], "O195": [-2.75, -1.72, 1.08], "Si148": [2.83, -1.87, 0.91], "O207": [-3.48, 0.49, 0.32], "Si151": [0.11, -0.21, -3.61], "Si139": [3.07, 1.26, 1.49], "O203": [2.96, 2.11, 0.13], "O184": [2.01, 1.85, 2.55], "O214": [-1.83, -0.89, 3.15], "Si132": [0.44, 3.5, -1.41]}}, "change of HSE06's formation energy in a cell of twice the area, eV": -0.01, "higher_forms_without_the_electronic_search": {"r²SCAN": [{"eV_higher": 0.72, "net_spin_moment_mu_B": 0, "new_bonds_angstrom": {"Si145–H236": 1.48}}, {"eV_higher": 0.89, "net_spin_moment_mu_B": 0, "new_bonds_angstrom": {"Si159–H236": 1.49}}, {"eV_higher": 0.92, "net_spin_moment_mu_B": 0, "new_bonds_angstrom": {"Si152–H236": 1.52}}, {"eV_higher": 0.97, "net_spin_moment_mu_B": 0, "new_bonds_angstrom": {"Si134–H236": 1.49}}, {"eV_higher": 1.1, "net_spin_moment_mu_B": 0, "new_bonds_angstrom": {"Si137–H236": 1.49}}, {"eV_higher": 1.51, "net_spin_moment_mu_B": 0, "new_bonds_angstrom": {"Si132–H236": 1.51}}, {"eV_higher": 1.69, "net_spin_moment_mu_B": 0, "new_bonds_angstrom": {"Si165–H236": 1.52}}]}}], "agreement_of_the_functionals": {"formation_energies_of_one_sign": "3 of 3"}, "run_times": ["r²SCAN relaxation in our DFT code, 27 runs (235 to 236 atoms): 61 to 783 s each on 16 vCPUs (AMD EPYC, Intel Xeon).", "search of the defect's forms with the learned potential PET-MAD, 2 runs (236 atoms): 363 to 407 s each on 16 vCPUs (AMD EPYC).", "r²SCAN single point with a search for lower states in our DFT code, 4 runs (235 to 236 atoms): 110 to 192 s each on 16 vCPUs (AMD EPYC).", "r²SCAN rough single points on the proposed forms in our DFT code, 5 runs (236 atoms): 32 to 289 s each on 16 vCPUs (AMD EPYC, AMD EPYC 9755, Intel Xeon).", "relaxations with a learned potential, and not DFT, 6 runs (236 atoms): 5 to 16 s each on one shared H100.", "HSE06 relaxation in our DFT code, 4 runs (235 to 236 atoms): 268 to 670 s each on 16 vCPUs (AMD EPYC, Intel Xeon).", "HSE06 single point with a search for lower states in our DFT code (235 atoms): 37 s on one H200.", "HSE06 single point with a search for lower states in our DFT code, 3 runs (236 atoms): 567 to 646 s each on 32 vCPUs (AMD EPYC).", "HISS single point with a search for lower states in our DFT code, 3 runs (236 atoms): 618 to 839 s each on 32 vCPUs (AMD EPYC).", "HISS single point with a search for lower states in our DFT code (235 atoms): 57 s on one H200.", "TASK single point with a search for lower states in our DFT code, 4 runs (235 to 236 atoms): 108 to 325 s each on 16 vCPUs (AMD EPYC, Intel Xeon, Intel Xeon 6975P-C).", "HSE06 relaxation in our DFT code (470 atoms): 32 s on one H200.", "HSE06 relaxation in our DFT code, 3 runs (471 atoms): 36 to 57 s each on one H100."]}